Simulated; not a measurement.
{"formula": "Sr2Au3InGe4", "space_group": "P-4m2", "property": "Mössbauer parameters", "of": {"nucleus": "197Au"}, "method": {"name": "r²SCAN", "program": "dft", "known_error": "Those of linear gold(I) were 11 to 38% too small, and those of square-planar gold(III) up to 1.9 mm/s off, most of all where the measured one is near zero."}, "notes": ["Spin–orbit coupling is left out, which can move the gradients at and beside Au and In. In our tests it moved some heavy elements' by next to nothing, and Bi's in Bi₂Se₃ by over half.", "The line was fitted to shifts from −1.47 to +2.45 mm/s, so one outside that range may be further off."], "structure": {"cell": {"a": 4.461, "c": 11.123}, "sites": [["Sr", "2g", 0, 0.5, 0.2604], ["Au", "1a", 0, 0, 0], ["Au", "2g", 0, 0.5, 0.6274], ["In", "1b", 0.5, 0.5, 0], ["Ge", "1c", 0.5, 0.5, 0.5], ["Ge", "1d", 0, 0, 0.5], ["Ge", "2g", 0, 0.5, 0.8547]], "relaxed_in": "r²SCAN", "starting_structure": "a calculated one from the Alexandria database"}, "values": {"sites": {"Au1": {"isomer_shift_mm_per_s": null, "quadrupole_splitting_mm_per_s": -1.14, "Vzz_1e21_V_per_m2": -10.8, "asymmetry": 0, "Vzz_axis": "along c"}, "Au2": {"isomer_shift_mm_per_s": null, "quadrupole_splitting_mm_per_s": -0.88, "Vzz_1e21_V_per_m2": -8.24, "asymmetry": 0.14, "Vzz_axis": "along c (towards a neighbouring Ge)"}}}, "ground_state": {"method": "r²SCAN", "program": "dft", "energy_above_hull_meV_per_atom": 29, "magnetic_order": "none"}, "notes_on_the_results": {"notes": ["The parameters are for atoms at rest. Velocities are for the γ ray of 77.3 keV. The splitting has the sign of eQVzz, for the ground level's tabulated quadrupole moment Q of +547 mb (Stone, IAEA, INDC(NDS)-0833, 2021). A site's number counts its element's sites in the structure's order.", "At Au1 the isomer shift comes out as +1.89 mm/s.", "At Au2 the isomer shift comes out as +3.50 mm/s.", "By Löwdin's projections in the DFT code, Au1's d orbitals hold 9.64 electrons, and dxy + dx²−y² − (dxz + dyz)/2 − dz² is +0.02, with z along the axis of Vzz; Au2's d orbitals hold 9.53 electrons, and dxy + dx²−y² − (dxz + dyz)/2 − dz² is +0.01, with z along the axis of Vzz. These counts move charge from anions to cations, so they compare only between sites with like neighbours, and to about 0.03 electron. A positive imbalance makes Vzz more positive, but uneven p orbitals, which aren't counted, often outweigh it.", "The isomer shift is against a source in Pt, from the density at the nucleus by a straight line that is fitted to the measured shifts of 12 sites. It misses those by nearly a fifth of their range, so the shift isn't given as a value."]}, "run_times": {"this_property": ["r²SCAN single point with electric field gradients (10 atoms, 1,690 k-points): 67 s on 4 vCPUs (Intel Xeon).", "r²SCAN single point with electric field gradients on a coarser k-mesh as a check (10 atoms, 784 k-points): 37 s on 4 vCPUs (Intel Xeon).", "r²SCAN single point (10 atoms, 384 k-points): 39 s on 4 vCPUs (AMD EPYC).", "Together these used 9.5 vCPU-minutes."]}}